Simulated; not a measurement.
{"formula": "Y2Ni3AuSi4", "space_group": "P-4m2", "property": "electric field gradients and quadrupole couplings", "method": {"name": "r²SCAN", "program": "our DFT code", "known_error": "These runs use's own PAW data, which differ from the ground state's."}, "notes": ["The gradients are for atoms at rest. Vzz is the tensor's principal value of largest size. A coupling is the size of eQVzz/h, for the isotope's tabulated quadrupole moment Q (Stone, IAEA, INDC(NDS)-0833, 2021). A site's number counts its element's sites in the structure's order.", "Spin–orbit coupling is left out, which can move the gradients at and beside Au. In our tests it moved some heavy elements' by next to nothing, and Bi's in Bi₂Se₃ by over half."], "caution": "Some of these results are doubtful; see the notes after them.", "structure": {"cell": {"a": 4.001, "c": 9.659}, "sites": [["Y", "2g", 0, 0.5, 0.2604], ["Ni", "1a", 0, 0, 0], ["Ni", "2g", 0, 0.5, 0.6178], ["Au", "1b", 0.5, 0.5, 0], ["Si", "1c", 0.5, 0.5, 0.5], ["Si", "1d", 0, 0, 0.5], ["Si", "2g", 0, 0.5, 0.8522]], "relaxed_in": "r²SCAN", "starting_structure": "a guess, made by putting other elements into a known structure and scaling its cell"}, "values": {"sites": {"Y": {"Vzz_1e21_V_per_m2": 2.7, "asymmetry": 0.31}, "Ni1": {"Vzz_1e21_V_per_m2": -0.38, "asymmetry": 0.0, "isotope": "61Ni", "quadrupole_coupling_size_MHz": 1.47, "highest_NQR_line_MHz": 0.737}, "Ni2": {"Vzz_1e21_V_per_m2": 0.24, "asymmetry": 0.65, "isotope": "61Ni", "quadrupole_coupling_size_MHz": 0.935, "highest_NQR_line_MHz": 0.5}, "Au": {"Vzz_1e21_V_per_m2": -5.85, "asymmetry": 0.0, "Vzz_axis": "along c", "isotope": "197Au", "quadrupole_coupling_size_MHz": 77.4, "highest_NQR_line_MHz": 38.7}, "Si1": {"Vzz_1e21_V_per_m2": -2.99, "asymmetry": 0.0}, "Si2": {"Vzz_1e21_V_per_m2": -3.12, "asymmetry": 0.0}, "Si3": {"Vzz_1e21_V_per_m2": 0.85, "asymmetry": 0.13}}}, "ground_state": {"method": "r²SCAN", "program": "our DFT code", "energy_above_hull_meV_per_atom": 5, "magnetic_order": "none"}, "notes_on_the_results": {"notes": ["By Löwdin's projections in our DFT code, Au's d orbitals hold 9.50 electrons, and dxy + dx²−y² − (dxz + dyz)/2 − dz² is +0.03, with z along the axis of Vzz. These counts move charge from anions to cations, so they compare only between sites with like neighbours, and to about 0.03 electron. A positive imbalance makes Vzz more positive, but uneven p orbitals, which aren't counted, often outweigh it.", "The gradient at Au is less sure than the known error says. Those of linear gold(I) were 11 to 38% too small, and those of square-planar gold(III) up to 1.9 mm/s off, most of all where the measured one is near zero.", "The gradient at Ni1 and Ni2 is less sure than the known error says. In our repeats of gradients over 0.3 × 10²¹ V/m² that passed our other checks, our DFT code's and VASP's sizes differed by over a quarter at 17 of 48 sites of Ni, against 4% of the sites of most other elements.", "At Y, Ni1, Ni2, Si1, Si2 and Si3, a coarser mesh of k-points may change the gradient by up to a quarter, or by 0.04 × 10²¹ V/m² where it is small."]}, "run_times": {"this_property": ["Our DFT code, r²SCAN single point with electric field gradients (10 atoms, 2,400 k-points): 2.8 min on 4 vCPUs (Intel Xeon).", "Our DFT code, r²SCAN single point with electric field gradients on a coarser k-mesh as a check (10 atoms, 1,210 k-points): 48 s on 4 vCPUs (Intel Xeon).", "Our DFT code, r²SCAN single point (10 atoms, 576 k-points): 39 s on 4 vCPUs (AMD EPYC).", "Together these used 17 vCPU-minutes."]}}